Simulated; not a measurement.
{"step": "HCOOH* → COOH* + H*", "covered_by": "(MeCp)*, 3 in the cell, or 1.9 a nm²", "abbreviations": {"MeCp": "methylcyclopentadienyl, C6H7"}, "face": "Ir(111)", "about": "Part of a network of reactions for the thermal atomic layer deposition of Ir on itself. The slab was cut from the crystal at rev-vdW-DF2's lattice (a = 3.859 Å), and is 11.1 Å thick, with its lowest 67% of atoms held. In rev-vdW-DF2's tests of this slab with Cl, CO and an adatom, a finer k-mesh than the energies' moved an energy of adsorption by up to 0.02 eV (1.0%), a wider cell (where the site was the same) by 0.05 eV (2.3%), and more held layers by 0.06 eV (2.9%), where the percentages are of those energies' mean size.", "method": "Plane-wave PAW DFT in our DFT code. rev-vdW-DF2 made the structures and vibrations, from starts that learned potentials proposed, and r²SCAN+rVV10, optB88-vdW and RPBE are single points on those structures. optB88-vdW is close kin to rev-vdW-DF2, so their agreement shows little. RPBE has no dispersion, so it binds large fragments too weakly, to the slab and to each other. A star marks what is adsorbed. Energies are electronic, with no zero-point energy unless they say so. PET-MAD ran with D3 dispersion. The slab is Ir150, with its lowest 100 atoms held, in a cell of 1.61 nm² by 27.5 Å, with a dipole correction. Its k-mesh is 2×2 shifted for structures and 3×3 shifted for energies, which are extrapolated from a Gaussian smearing of 0.2 eV. Each energy had a search for lower electronic states. rev-vdW-DF2's also tested for a magnet, and the other methods have spin only where it found one. In a bond or a structure the slab's atoms are marked (s) and the layer's (l), and z is from the slab's highest atom under the layer alone. Atoms count as bonded within 1.22 times the sum of their covalent radii plus 0.1 Å, and hollows of different stacking aren't told apart. Wavenumbers are with the slab held still, so by the reduced mass the stretch of a bond to one of its atoms is too low, by up to about half where that atom is much the lighter. The layer is held still too, so the stretch of a heavy atom's bond to one of its light atoms can be several times too low. The layer's copies are spectators, and whatever the equation names is added to them. Every structure has that same count, which stay whole on the slab but are arranged anew, and its energy is taken against the layer alone, as its own search arranged it, which needn't be the lowest way. What is added can squeeze the spectators into the rest of a small cell, which can cost more than on a wide face at this coverage. Only a metal atom that is added, bare or in a complex, may bond to spectators, and not if one of its ligands is their like. Any other bond to one counts as another species, and so as another step. Whether such a layer would form, or last at a process's temperature, isn't tested here. Each reactant and product is at its lowest found, in a cell of its own with the whole layer.", "the_layer_alone_in_rev-vdW-DF2": {"copies_by_their_bonds": {"C to 1 Ir (×5)": 3}}, "search": "The learned potential PET-MAD began 18 scans and 40 guesses with the bonds half made, tried tops in 112 further arrangements of the spectators, and refined the lowest. DFT tried 3 of its lowest paths, and a lower one may exist. Moves between sites, of the spectators too, are taken to be faster than the step.", "known_errors": ["Against 15 barriers of small molecules on Ru, Rh, Ir and NiAl, derived from measurements (three are those of functionals that match molecular beams, one of them RPBE), the mean absolute error was 0.41 eV (46% of the mean size) in rev-vdW-DF2, 0.50 (55%) in r²SCAN+rVV10, 0.35 (39%) in optB88-vdW and 0.16 (18%) in RPBE. On average rev-vdW-DF2 put the 7 from the gas 0.56 eV (77%) too low, the 5 splittings on the surface 0.29 eV (31%) too low and the 3 recombinations 0.28 eV (22%) too high. In rev-vdW-DF2, 29 differences between them of over 0.2 eV (0.87 on average) were 58% off, and 86% had the right sign. So rev-vdW-DF2 missed our pass mark (0.2 eV and 25%, with differences under 50% off and 85% right in sign). RPBE met it. Trends between faces are barely tested. No measured case had a halogen, a precursor or a large ligand, or was on Mo or a silicide.", "That check is of clean faces. Among spectators only two values were checked, water's binding among O on Ru and CO's barrier to burning among O on Rh (with 0.44 of a layer, against the measured 0.5), and the mean absolute error was 0.18 eV (20% of the mean size) in rev-vdW-DF2, 0.33 (37%) in r²SCAN+rVV10, 0.18 (21%) in optB88-vdW and 0.27 (30%) in RPBE. These are too few for a pass.", "A lower arrangement may exist. A fragment that is no step's reactant has seldom had such a start.", "Of 161 random states and tops on covered faces, a search twice as long from another seed found one lower by over 0.1 eV for 29 (18%), by 1.12 eV at most, and only a higher one for 25. It found one for 1 of the 2 that had none.", "In 14 random cases with no spin in the narrower cells, VASP's r²SCAN+rVV10 gave the saddles' heights over their two ends within 0.008 eV of this program's on average (1.0% of their mean size), and 0.04 eV at worst."], "outcome": "The top is a saddle that was converged on DFT's forces, with a negative curvature along its mode. DFT relaxations from its two sides gave the structures before and after it. Those could stop at 0.05 eV/Å, so either may be a shelf and no true minimum.", "top_above_the_reactants_eV": {"covered": {"rev-vdW-DF2": 0.36, "r²SCAN+rVV10": 0.32, "optB88-vdW": 0.42, "RPBE": 0.57, "range": "0.25 eV, 60% of their mean size (0.10 eV without RPBE)"}, "clean": {"rev-vdW-DF2": 0.65, "r²SCAN+rVV10": 0.65, "optB88-vdW": 0.7, "RPBE": 0.82}}, "top_above_the_free_molecule_eV": {"covered": {"rev-vdW-DF2": -0.25, "r²SCAN+rVV10": -0.5, "optB88-vdW": -0.26, "RPBE": 0.86, "range": "1.36 eV, 291% of their mean size (0.25 eV without RPBE)", "signs": "differ, but only by RPBE's"}, "clean": {"rev-vdW-DF2": -0.09, "r²SCAN+rVV10": -0.31, "optB88-vdW": -0.05, "RPBE": 0.76}}, "top_above_the_products_eV": {"covered": {"rev-vdW-DF2": 1.17, "r²SCAN+rVV10": 1.31, "optB88-vdW": 1.17, "RPBE": 1.19, "range": "0.14 eV, 12% of their mean size (0.14 eV without RPBE)"}, "clean": {"rev-vdW-DF2": 1.35, "r²SCAN+rVV10": 1.52, "optB88-vdW": 1.34, "RPBE": 1.37}}, "reaction_energy_eV": {"covered": {"rev-vdW-DF2": -0.81, "r²SCAN+rVV10": -0.99, "optB88-vdW": -0.75, "RPBE": -0.62, "range": "0.37 eV, 47% of their mean size (0.24 eV without RPBE)", "signs": "agree"}, "clean": {"rev-vdW-DF2": -0.7, "r²SCAN+rVV10": -0.87, "optB88-vdW": -0.64, "RPBE": -0.56}}, "rise_of_the_top_from_the_clean_face_eV": {"rev-vdW-DF2": -0.16, "r²SCAN+rVV10": -0.19, "optB88-vdW": -0.21, "RPBE": 0.1, "range": "0.31 eV, 188% of their mean size (0.05 eV without RPBE)", "signs": "differ, but only by RPBE's"}, "rates": {"about": "By transition-state theory, at kT/h over the highest in free energy of the top and the two sides, with no tunnelling, diffusion or count of equivalent paths. Where two fragments meet, a constant is per site, and is to be multiplied by both coverages. The adsorbate's atoms vibrate harmonically on a rigid slab, with imaginary modes and those under 50 cm⁻¹ raised to that, which understates the entropy of what is loosely bound. They leave out the layer's own vibrations and the entropy of its arrangements.", "°C": [200, 300, 400], "forward": {"rev-vdW-DF2_zero_point_change_to_the_top_eV": -0.04, "rev-vdW-DF2_prefactor_over_the_top_at_300_°C_per_s": "3.1e+11", "log10_rate_constant_per_s": {"rev-vdW-DF2": [8.1, 8.7, 9.1], "r²SCAN+rVV10": [8.6, 9.1, 9.4], "optB88-vdW": [7.5, 8.2, 8.7], "RPBE": [5.9, 6.9, 7.6], "range": [2.7, 2.2, 1.8], "range_without_RPBE": [1.1, 0.9, 0.7]}}, "backward": {"rev-vdW-DF2_zero_point_change_to_the_top_eV": 0.02, "rev-vdW-DF2_prefactor_over_the_top_at_300_°C_per_s": "1.5e+12", "log10_rate_constant_per_s": {"rev-vdW-DF2": [-0.4, 1.8, 3.3], "r²SCAN+rVV10": [-2.0, 0.5, 2.2], "optB88-vdW": [-0.4, 1.8, 3.3], "RPBE": [-0.6, 1.6, 3.2], "range": [1.6, 1.3, 1.1], "range_without_RPBE": [1.6, 1.3, 1.1]}}, "from_the_gas": {"about": "Of an ideal gas that is trapped at every collision, and then either leaves or takes this step, on 15 sites a nm². It assumes a free way to where the path begins, which may be a ready hole in the layer, so the real chance may be orders of magnitude lower.", "collisions_per_site_and_s_at_10_Pa": [12000.0, 11000.0, 10000.0], "log10_chance_per_collision_if_the_way_in_is_free": {"rev-vdW-DF2": [-2.2, -2.6, -2.9], "r²SCAN+rVV10": [-0.1, -0.5, -1.0], "optB88-vdW": [-2.0, -2.5, -2.8], "RPBE": [-14.0, -12.4, -11.2], "range": [13.9, 11.9, 10.2], "range_without_RPBE": [2.1, 2.1, 1.9]}}}, "in_rev-vdW-DF2": {"apart": {"HCOOH*": "O to 1 Ir", "H*": "H to 1 Ir", "COOH*": "O to 1 Ir; C to 1 Ir"}, "along_the_path": {"before": {"eV_against_the_top_on_the_structures_mesh": 0.0, "parting_C2–H3_Å": 1.14, "bonded": "O to 1 Ir; C to 1 Ir"}, "top": {"eV_against_the_top_on_the_structures_mesh": 0.0, "parting_C2–H3_Å": 1.18, "bonded": "O to 1 Ir; C to 1 Ir"}, "after": {"eV_against_the_top_on_the_structures_mesh": -1.11, "parting_C2–H3_Å": 2.6, "bonded": "O to 1 Ir; C to 1 Ir; H to 1 Ir"}}, "at_the_top": {"bonds_to_the_slab_Å": {"O1–Ir(s)": [2.09], "C2–Ir(s)": [2.15]}, "own_bonds_Å": {"O1–C2": 1.33, "C2–H3": 1.18, "C2–O4": 1.4, "O4–H5": 0.98}, "bader_charge_e": -0.47, "bader_charges_e": {"O1": -1.01, "C2": 1.01, "H3": 0.01, "O4": -1.04, "H5": 0.55}, "work_function_eV": {"the_layer_alone": 4.01, "with_it": 4.09}, "wavenumbers_cm-1": "62i 146 194 244 331 358 439 610 871 1067 1108 1130 1286 2017 3598", "to_the_nearest_spectators_Å": ["O4–H(l) 2.41", "O1–H(l) 2.43", "O1–H(l) 2.75"], "structure_Å": "O1 0.00 0.00 1.85; C2 -1.07 0.80 1.82; H3 -2.05 0.15 1.74; O4 -1.13 1.63 2.93; H5 -1.89 2.22 2.79; Ir(s) 0.19 -0.53 -0.16; Ir(s) -1.20 1.79 -0.09; H(l) 0.85 2.91 2.40; H(l) 0.45 -2.31 2.46; H(l) 2.58 -0.69 2.51"}}, "notes": ["Some of the clean face's values are from a cell of another width.", "In RPBE the reactant lies above the free molecule at this structure, so barriers and rates from that state mean little there."], "doubts": ["The barrier to getting through the layer from the gas has no estimate here, and may be what limits this step."], "run_times": ["a search for a fragment's layers with the learned potential PET-MAD (241 atoms): 2,875 s on 16 vCPUs (AMD EPYC).", "anneals by molecular dynamics, and relaxations with a learned potential, and not DFT (189 atoms): 151 s on one shared H100.", "relaxations with a learned potential, and not DFT (189 atoms): 2 s on one shared H100.", "rev-vdW-DF2 relaxation of a slab in our DFT code, 4 runs (189 atoms): 233 to 504 s each on 16 vCPUs (AMD EPYC).", "a run of our DFT code that needed more memory, 3 runs (189 to 194 atoms): 253 to 425 s each on 16 vCPUs (AMD EPYC).", "rev-vdW-DF2 single point on a slab in our DFT code, with a search for lower electronic states, 3 runs (189 to 194 atoms): 839 to 916 s each on 32 vCPUs (AMD EPYC).", "a search for a fragment's poses with the learned potential PET-MAD (155 atoms): 1,364 s on 16 vCPUs (AMD EPYC).", "a search for a step's saddles with the learned potential PET-MAD, 2 runs (155 to 194 atoms): 1,966 to 5,694 s each on 16 vCPUs (AMD EPYC, Intel Xeon).", "a search for a fragment's poses among spectators with the learned potential PET-MAD (194 atoms): 1,018 s on 16 vCPUs (AMD EPYC).", "rev-vdW-DF2 search for a saddle and its ends in our DFT code, with the learned potential PET-MAD choosing the steps (194 atoms): 1,948 s on 16 vCPUs (AMD EPYC).", "r²SCAN+rVV10 single point on a slab in our DFT code, with a search for lower electronic states, 2 runs (189 to 194 atoms): 681 to 792 s each on 16 vCPUs (AMD EPYC).", "optB88-vdW single point on a slab in our DFT code, with a search for lower electronic states, 2 runs (189 to 194 atoms): 238 to 269 s each on 16 vCPUs (AMD EPYC).", "RPBE single point on a slab in our DFT code, with a search for lower electronic states, 2 runs (189 to 194 atoms): 256 to 328 s each on 16 vCPUs (AMD EPYC).", "rev-vdW-DF2 single point on a slab in our DFT code, with a search for lower electronic states (189 atoms): 169 s on 16 vCPUs (AMD EPYC).", "rev-vdW-DF2 force constants of an adsorbate by finite differences in our DFT code (194 atoms): 1,740 s on 16 vCPUs (AMD EPYC)."]}